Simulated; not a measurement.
{"formula": "YVNi2Sn2", "space_group": "Pmn2_1", "property": "Mössbauer parameters", "of": {"nucleus": "119Sn"}, "method": {"name": "r²SCAN", "program": "dft", "known_error": "In our tests its isomer shifts missed 27 measured ones by 0.12 mm/s on average, and its splittings were typically a quarter off, and too large for tin(II)."}, "notes": ["The parameters are for atoms at rest. Velocities are for the γ ray of 23.87 keV. The splitting has the sign of eQVzz, for the excited level's tabulated quadrupole moment Q of −132 mb (Stone, IAEA, INDC(NDS)-0833, 2021). A site's number counts its element's sites in the structure's order.", "The isomer shift is against CaSnO₃ or SnO₂, from the density at the nucleus by a straight line that is fitted to the measured shifts of 27 sites. How well it ranks similar crystals hasn't been tested.", "Spin–orbit coupling is left out, which can move the gradients at and beside Sn. In our tests it moved some heavy elements' by next to nothing, and Bi's in Bi₂Se₃ by over half.", "The remaining notes are on the crystal's structure and ground state.", "In an intermetallic compound, boride, carbide or silicide of a transition metal, the gap in r²SCAN can be too wide as well as too narrow."], "values": {"sites": {"Sn1": {"isomer_shift_mm_per_s": 1.65, "quadrupole_splitting_mm_per_s": -0.49, "Vzz_1e21_V_per_m2": 5.76, "asymmetry": 0.33, "Vzz_axis": "at 60° to its shortest bond (to Ni)"}, "Sn2": {"isomer_shift_mm_per_s": 1.56, "quadrupole_splitting_mm_per_s": -0.3, "Vzz_1e21_V_per_m2": 3.43, "asymmetry": 0.47, "Vzz_axis": "at 60° to its shortest bond (to Ni)"}}, "mean_isomer_shift_mm_per_s": 1.61}, "structure": {"cell": {"a": 4.274, "b": 8.606, "c": 6.141}, "sites": [["Y", "2a", 0, 0.1194, 0], ["V", "2a", 0, 0.6213, 0.0151], ["Ni", "2a", 0, 0.3935, 0.268], ["Ni", "2a", 0, 0.839, 0.231], ["Sn", "2a", 0, 0.1457, 0.4966], ["Sn", "2a", 0, 0.6144, 0.5271]], "relaxed_in": "r²SCAN", "starting_structure": "a calculated one from the Open Quantum Materials Database"}, "ground_state": {"method": "r²SCAN", "program": "dft", "energy_above_hull_meV_per_atom": 43, "magnetic_order": "none"}, "notes_on_the_results": {"notes": ["By Löwdin's projections, Sn1's valence shell holds 1.38 s and 3.24 p electrons, of which the p orbital along the axis of Vzz holds 1.07 electrons, and the two across it 1.08 each on average; Sn2's valence shell holds 1.42 s and 3.22 p electrons, of which the p orbital along the axis of Vzz holds 1.07 electrons, and the two across it 1.08 each on average. These counts move charge from anions to cations, so they compare only between sites with like neighbours, and to about 0.03 electron. In our tests an imbalance of under 0.2 electron followed the gradient poorly. In a few test crystals an s electron was worth about +3.6 mm/s of shift, and a p electron −0.4."]}, "run_times": {"this_property": ["r²SCAN single point with electric field gradients (12 atoms, 180 k-points): 39 s on 4 vCPUs (Intel Xeon).", "r²SCAN single point (12 atoms, 180 k-points): 47 s on 4 vCPUs (Intel Xeon).", "Together these used 5.7 vCPU-minutes."]}}